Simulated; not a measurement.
{"formula": "Hf6AlP2", "space_group": "P-62m", "property": "Bader charges", "method": {"name": "r²SCAN, with Bader's analysis of the density", "program": "our DFT code", "known_error": "In our tests on over 100 crystals, our DFT code's and VASP's mean charges of an element differed by 0.01 e in the median, and by about 0.3 e at most, in perchlorates, where our DFT code's match a calculation with all the electrons."}, "notes": ["Sites are numbered by element in the order of the structure's list, and are given only where an element's atoms differ by 0.05 e or more.", "A Bader charge is not an oxidation state: in a salt it's usually smaller, and in an alloy it also counts how the atoms share the space.", "Our own script averages the atoms' charges, and gives any maximum of the density on a bond between two like atoms of a non-metal or metalloid to those atoms.", "Electrons between the atoms, as in an electride, count as an atom's unless the density has a maximum there.", "The values leave out spin–orbit coupling."], "values": {"mean_charges_e": {"Hf": 0.89, "Al": -1.33, "P": -2.0}, "charges_of_unlike_sites_e": {"Hf1": 0.97, "Hf2": 0.81}, "mean_basin_volumes_Å3": {"Hf": 17.1, "Al": 18.9, "P": 23.1}}, "structure": {"cell": {"a": 7.138, "c": 3.804}, "sites": [["Hf", "3f", 0.412, 0, 0], ["Hf", "3g", 0.7427, 0, 0.5], ["Al", "1a", 0, 0, 0], ["P", "2d", "1/3", "2/3", 0.5]], "relaxed_in": "r²SCAN", "starting_structure": "a calculated one from the Alexandria database"}, "ground_state": {"method": "r²SCAN", "program": "our DFT code", "energy_above_hull_meV_per_atom": 84, "magnetic_order": "none"}, "run_times": {"this_property": ["Our DFT code, r²SCAN single point with Bader charges (9 atoms, 637 k-points): 1.7 min on 4 vCPUs (Intel Xeon)."]}}